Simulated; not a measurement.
{"material": "amorphous B₀.₈Ge₀.₂O₁.₆ on Si", "family": "amorphous insulators on silicon, germanium and other cubic channels", "design": {"channel": "Si", "host": "B", "guest": "Ge", "share": 0.2, "nitrogen": 0}, "what": "one cell of amorphous B₀.₈Ge₀.₂O₁.₆", "formula": "B40Ge10O80", "method": "Quenched from the melt with the learned potential PET-MAD, which also gave the vibrations, and relaxed with its cell in r²SCAN (our DFT code). The gap with vibrations is from one snapshot, so its difference from the gap at rest is noisy. A gap is at Γ. It passes over one filled level for every 20 anions, and up to as many empty ones that are spread over fewer than ten atoms. The optical permittivity is from r²SCAN in VASP.", "check_against_measurements": {"summary": "This method failed its check, against internal photoemission from one group on 12 channels and photoemission from seven groups on silicon. Between channels, a change in the insulator's conduction edge over the channel's valence edge was 0.68 eV off (root mean square), where 0.5 was allowed and predicting no change gives 0.70. A change of insulator was 0.69 eV off for electrons, against 0.64, and 0.87 for holes, against 0.92. Without silica, both were about twice as far off as predicting no change. Against internal photoemission, the conduction edges of insulators other than silica lay 0.5 eV too low on silicon, on average, and 0.5 eV too high on germanium. Barriers for holes were 0.7 eV too high on average, and Al₂O₃'s and HfO₂'s on silicon 0.9 to 2.3 eV too high. Nine of the alloy channels weren't compared, SiGe among them. The channel's gap, which the barrier for electrons subtracts, is unchecked, as are the density, the permittivity and the bonds.", "properties": {}}, "caveats": ["By our own rule, a cell is partly crystallised if its cations' strongest Bragg peak is over half a perfect crystal's. Glassy ones have 0.15 to 0.4 of it, and some lie between.", "The hybrid's gaps of these glasses can miss those of real films by about 2 eV either way. Silica's is 9.9 eV against a measured 8.9 (Afanas'ev and Stesmans, 2000)."], "quench_ps": 14.4, "partly_crystallised": false, "density_g_cm3": 1.955, "optical_permittivity_zz": 2.016, "gap_ev": {"r2scan": 5.295, "hse06": 6.518, "dielectric_dependent_pbe0": 9.988, "dielectric_dependent_pbe0_with_vibrations": 9.335}, "cations": {"B": {"anions_around": 2.975, "median_bond_angstrom": 1.367}, "Ge": {"anions_around": 4.0, "median_bond_angstrom": 1.746}}, "largest_force_left_ev_angstrom": 0.146, "structure_from_learned_potential": {"lattice_angstrom": [[12.626, 0.0, 0.0], [0.0, 12.626, 0.0], [0.0, 0.0, 12.626]], "sites_fractional": [["B", 0.4831, 0.0281, 0.4863], ["Ge", 0.2618, 0.648, 0.9194], ["B", 0.6506, 0.2562, 0.5429], ["O", 0.781, 0.1938, 0.2566], ["O", 0.7052, 0.6343, 0.4844], ["Ge", 0.6556, 0.3026, 0.7671], ["B", 0.0181, 0.4464, 0.6848], ["O", 0.3043, 0.4909, 0.3156], ["B", 0.027, 0.4239, 0.0476], ["O", 0.9951, 0.9008, 0.039], ["O", 0.4053, 0.7535, 0.4127], ["B", 0.3309, 0.2571, 0.2669], ["O", 0.0271, 0.9385, 0.8562], ["O", 0.1687, 0.8944, 0.9659], ["B", 0.347, 0.4503, 0.9782], ["O", 0.7436, 0.988, 0.4952], ["B", 0.674, 0.0182, 0.9662], ["O", 0.7712, 0.3782, 0.7507], ["O", 0.8629, 0.542, 0.5337], ["O", 0.754, 0.0583, 0.6964], ["O", 0.6629, 0.952, 0.8825], ["O", 0.596, 0.0125, 0.0404], ["Ge", 0.381, 0.1499, 0.0009], ["B", 0.8266, 0.9973, 0.427], ["B", 0.2206, 0.048, 0.7234], ["O", 0.6388, 0.0649, 0.2522], ["O", 0.4265, 0.3791, 0.9718], ["B", 0.965, 0.5123, 0.5068], ["O", 0.3151, 0.854, 0.0779], ["Ge", 0.4308, 0.4436, 0.2866], ["O", 0.0671, 0.5239, 0.0468], ["O", 0.8103, 0.0268, 0.3249], ["B", 0.3822, 0.8012, 0.0117], ["O", 0.6474, 0.6068, 0.869], ["O", 0.4919, 0.5334, 0.1998], ["O", 0.3578, 0.1959, 0.3508], ["B", 0.8432, 0.1157, 0.7226], ["O", 0.4993, 0.4159, 0.4041], ["O", 0.1452, 0.8715, 0.1509], ["O", 0.2839, 0.9643, 0.762], ["O", 0.4759, 0.9636, 0.3988], ["O", 0.0241, 0.4581, 0.5769], ["B", 0.3133, 0.7014, 0.3924], ["B", 0.2512, 0.574, 0.2684], ["O", 0.6433, 0.3724, 0.2936], ["O", 0.1694, 0.0579, 0.6312], ["Ge", 0.5714, 0.1081, 0.1374], ["B", 0.5484, 0.8101, 0.6928], ["B", 0.1465, 0.5899, 0.7309], ["O", 0.7927, 0.3769, 0.1283], ["B", 0.5205, 0.7766, 0.143], ["B", 0.8609, 0.3225, 0.7234], ["B", 0.4843, 0.3184, 0.904], ["O", 0.3542, 0.0318, 0.9326], ["O", 0.9272, 0.9778, 0.464], ["O", 0.5842, 0.6925, 0.169], ["O", 0.177, 0.6099, 0.6293], ["O", 0.3391, 0.5323, 0.9093], ["O", 0.4332, 0.1184, 0.1269], ["O", 0.6148, 0.2553, 0.6447], ["B", 0.1484, 0.5739, 0.0975], ["O", 0.9565, 0.3703, 0.7286], ["O", 0.0071, 0.5406, 0.4098], ["B", 0.9475, 0.604, 0.3454], ["B", 0.5922, 0.6605, 0.8109], ["O", 0.2015, 0.6536, 0.0449], ["O", 0.6006, 0.6042, 0.3345], ["O", 0.652, 0.3466, 0.4831], ["B", 0.7523, 0.1881, 0.9377], ["B", 0.0619, 0.9109, 0.9534], ["O", 0.6176, 0.2372, 0.1109], ["B", 0.3299, 0.12, 0.4218], ["B", 0.6678, 0.0611, 0.518], ["O", 0.2825, 0.6756, 0.2912], ["O", 0.9285, 0.4096, 0.0078], ["O", 0.6874, 0.1968, 0.8521], ["O", 0.5495, 0.3638, 0.8308], ["O", 0.0807, 0.3354, 0.0822], ["Ge", 0.5017, 0.8364, 0.3563], ["O", 0.8507, 0.2185, 0.6912], ["Ge", 0.7078, 0.2961, 0.1992], ["O", 0.3208, 0.7322, 0.6385], ["B", 0.9777, 0.7772, 0.2953], ["B", 0.9965, 0.8978, 0.4476], ["O", 0.5696, 0.0304, 0.5502], ["Ge", 0.2154, 0.315, 0.0987], ["Ge", 0.729, 0.9374, 0.7623], ["O", 0.9734, 0.8525, 0.2184], ["O", 0.924, 0.0707, 0.7797], ["B", 0.2941, 0.0364, 0.8455], ["O", 0.0986, 0.8995, 0.483], ["O", 0.2298, 0.1196, 0.8071], ["B", 0.6417, 0.675, 0.4058], ["B", 0.25, 0.6733, 0.5813], ["O", 0.9644, 0.8056, 0.3989], ["B", 0.7415, 0.0957, 0.2781], ["O", 0.9897, 0.672, 0.2721], ["B", 0.5998, 0.3763, 0.3936], ["O", 0.3097, 0.899, 0.5506], ["O", 0.1773, 0.6544, 0.8122], ["O", 0.4084, 0.3221, 0.2239], ["O", 0.2604, 0.2147, 0.0145], ["B", 0.3637, 0.8278, 0.6121], ["O", 0.8577, 0.8913, 0.7901], ["O", 0.5321, 0.7158, 0.7463], ["B", 0.2106, 0.8723, 0.0643], ["O", 0.7575, 0.0887, 0.9819], ["O", 0.1701, 0.552, 0.2012], ["O", 0.2358, 0.0668, 0.4184], ["O", 0.2488, 0.6698, 0.473], ["O", 0.0798, 0.5065, 0.7509], ["B", 0.8011, 0.5926, 0.4603], ["O", 0.4924, 0.849, 0.2189], ["O", 0.3486, 0.7549, 0.919], ["O", 0.8396, 0.608, 0.3594], ["B", 0.5602, 0.6105, 0.2342], ["O", 0.2312, 0.2609, 0.2259], ["O", 0.2725, 0.4363, 0.0572], ["B", 0.0376, 0.8744, 0.1358], ["O", 0.6189, 0.7808, 0.4061], ["O", 0.4664, 0.8536, 0.6386], ["O", 0.6474, 0.8546, 0.6909], ["O", 0.4848, 0.7853, 0.0419], ["B", 0.8447, 0.3494, 0.0363], ["O", 0.6873, 0.1659, 0.4946], ["O", 0.8145, 0.2683, 0.9719], ["Ge", 0.2028, 0.9794, 0.5213], ["B", 0.9338, 0.9663, 0.8098], ["O", 0.4036, 0.1001, 0.5006], ["O", 0.4734, 0.2105, 0.9147]]}, "structure_after_r2scan": {"lattice_angstrom": [[12.117, -0.774, -0.776], [-0.774, 13.263, 0.036], [-0.776, 0.036, 12.985]], "sites_fractional": [["B", 0.5098, 0.0307, 0.4297], ["Ge", 0.3131, 0.6306, 0.9118], ["B", 0.6352, 0.2417, 0.5797], ["O", 0.7383, 0.1539, 0.3054], ["O", 0.7249, 0.7048, 0.5394], ["Ge", 0.6605, 0.2813, 0.7969], ["B", 0.0148, 0.453, 0.7093], ["O", 0.3645, 0.5549, 0.3284], ["B", 0.0267, 0.4121, 0.0682], ["O", 0.0082, 0.8413, 0.9989], ["O", 0.359, 0.764, 0.4313], ["B", 0.3456, 0.2924, 0.2419], ["O", 0.0459, 0.9235, 0.8423], ["O", 0.186, 0.8433, 0.9399], ["B", 0.3647, 0.4366, 0.9655], ["O", 0.8096, 0.0537, 0.5019], ["B", 0.6574, 0.0192, 0.9779], ["O", 0.7869, 0.3552, 0.7824], ["O", 0.8679, 0.5964, 0.5842], ["O", 0.7489, 0.0529, 0.7293], ["O", 0.6636, 0.9492, 0.9049], ["O", 0.556, 0.0214, 0.0122], ["Ge", 0.3434, 0.14, 0.9754], ["B", 0.8384, 0.0028, 0.4205], ["B", 0.1943, 0.0649, 0.6677], ["O", 0.6014, 0.0203, 0.2251], ["O", 0.4312, 0.3615, 0.9693], ["B", 0.9415, 0.5377, 0.547], ["O", 0.3452, 0.8342, 0.065], ["Ge", 0.4649, 0.4807, 0.2971], ["O", 0.0817, 0.5046, 0.0497], ["O", 0.7664, 0.9847, 0.3298], ["B", 0.4279, 0.7922, 0.026], ["O", 0.5866, 0.5512, 0.7031], ["O", 0.5576, 0.5584, 0.2285], ["O", 0.3867, 0.2406, 0.3259], ["B", 0.8538, 0.1063, 0.7546], ["O", 0.5217, 0.4336, 0.4135], ["O", 0.1662, 0.8138, 0.1181], ["O", 0.2329, 0.9783, 0.7169], ["O", 0.4496, 0.9515, 0.3746], ["O", 0.9782, 0.4619, 0.6067], ["B", 0.2587, 0.7087, 0.3998], ["B", 0.2788, 0.5908, 0.2651], ["O", 0.6376, 0.332, 0.3383], ["O", 0.1639, 0.0811, 0.5667], ["Ge", 0.5361, 0.0879, 0.1222], ["B", 0.5251, 0.8131, 0.6768], ["B", 0.16, 0.6048, 0.7265], ["O", 0.7916, 0.3383, 0.1982], ["B", 0.5496, 0.7766, 0.1841], ["B", 0.8779, 0.3098, 0.762], ["B", 0.4853, 0.3036, 0.9105], ["O", 0.2945, 0.0335, 0.8977], ["O", 0.943, 0.9738, 0.4319], ["O", 0.6399, 0.729, 0.2228], ["O", 0.1345, 0.6443, 0.6301], ["O", 0.3878, 0.5255, 0.9158], ["O", 0.3921, 0.0958, 0.0994], ["O", 0.6026, 0.2309, 0.6772], ["B", 0.1839, 0.5576, 0.075], ["O", 0.9771, 0.3695, 0.7616], ["O", 0.9689, 0.5496, 0.4477], ["B", 0.9307, 0.6272, 0.3891], ["B", 0.546, 0.6297, 0.6857], ["O", 0.2238, 0.6291, 0.007], ["O", 0.6154, 0.6463, 0.3846], ["O", 0.5976, 0.3159, 0.5185], ["B", 0.7487, 0.1829, 0.9812], ["B", 0.0784, 0.8669, 0.9256], ["O", 0.5882, 0.2169, 0.1421], ["B", 0.3708, 0.1524, 0.3802], ["B", 0.7081, 0.0865, 0.5105], ["O", 0.2301, 0.6671, 0.3029], ["O", 0.9234, 0.4095, 0.0977], ["O", 0.6912, 0.184, 0.8841], ["O", 0.5674, 0.3456, 0.8557], ["O", 0.0694, 0.3216, 0.0582], ["Ge", 0.4714, 0.8248, 0.3754], ["O", 0.8705, 0.2081, 0.7447], ["Ge", 0.6862, 0.2607, 0.2476], ["O", 0.2662, 0.7916, 0.6193], ["B", 0.972, 0.7558, 0.2627], ["B", 0.0027, 0.9124, 0.3831], ["O", 0.6139, 0.0213, 0.478], ["Ge", 0.2085, 0.3037, 0.0581], ["Ge", 0.7196, 0.9355, 0.7903], ["O", 0.9821, 0.7734, 0.1615], ["O", 0.9432, 0.0571, 0.7934], ["B", 0.245, 0.0448, 0.8014], ["O", 0.1175, 0.927, 0.3989], ["O", 0.2033, 0.1302, 0.7524], ["B", 0.6439, 0.72, 0.4601], ["B", 0.1978, 0.7125, 0.5739], ["O", 0.9524, 0.834, 0.3231], ["B", 0.7008, 0.0535, 0.2851], ["O", 0.9725, 0.6594, 0.3007], ["B", 0.5862, 0.3559, 0.422], ["O", 0.3215, 0.9502, 0.5346], ["O", 0.252, 0.6487, 0.7869], ["O", 0.4029, 0.382, 0.2144], ["O", 0.2281, 0.2059, 0.9765], ["B", 0.3421, 0.871, 0.5989], ["O", 0.849, 0.889, 0.8145], ["O", 0.4932, 0.7093, 0.6625], ["B", 0.2328, 0.8281, 0.0398], ["O", 0.7464, 0.0876, 0.0239], ["O", 0.2417, 0.548, 0.1711], ["O", 0.2676, 0.104, 0.3887], ["O", 0.183, 0.6931, 0.4693], ["O", 0.097, 0.5214, 0.7605], ["B", 0.8126, 0.6574, 0.5165], ["O", 0.469, 0.7883, 0.2476], ["O", 0.4118, 0.736, 0.9366], ["O", 0.8453, 0.6743, 0.4199], ["B", 0.6079, 0.6451, 0.2793], ["O", 0.2497, 0.2569, 0.1816], ["O", 0.2693, 0.4202, 0.0129], ["B", 0.0522, 0.8086, 0.0941], ["O", 0.5886, 0.8029, 0.4618], ["O", 0.4513, 0.8786, 0.6452], ["O", 0.6314, 0.8426, 0.7198], ["O", 0.5324, 0.7993, 0.0822], ["B", 0.8392, 0.3344, 0.1085], ["O", 0.7065, 0.1808, 0.5466], ["O", 0.8047, 0.2668, 0.0294], ["Ge", 0.2151, 0.0118, 0.4723], ["B", 0.9435, 0.9562, 0.8173], ["O", 0.4688, 0.1219, 0.4278], ["O", 0.455, 0.2004, 0.9137]]}, "run_times": ["r²SCAN and HSE06 on the channel's crystal in our DFT code (8 atoms): 26 s on 16 vCPUs (Intel Xeon).", "melt, quench and vibrations of the glass with PET-MAD, 6 runs (130 atoms): 2,185 to 4,788 s each on 4 vCPUs (AMD EPYC, Intel Xeon).", "r²SCAN relaxation of the glass in our DFT code, 6 runs (130 atoms): 280 to 979 s each on 16 vCPUs (AMD EPYC, Intel Xeon).", "levels of the glass in our DFT code, once with HSE06 and twice with dielectric-dependent PBE0, 6 runs (130 atoms): 328 to 1,250 s each on 16 vCPUs (AMD EPYC, Intel Xeon).", "melt and quench of the insulator on the channel with PET-MAD, 10 runs (247 atoms): 1,044 to 1,626 s each on 16 vCPUs (AMD EPYC).", "r²SCAN relaxation of the stack in our DFT code, 10 runs (247 atoms): 166 to 711 s each on 16 vCPUs (AMD EPYC, Intel Xeon)."]}